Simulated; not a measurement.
{"formula": "Be2Ge2AsP3", "space_group": "C2", "property": "point defect", "of": {"defect": "Ge vacancy"}, "method": {"name": "r²SCAN supercell at one k-point, searched from several starting structures in PBEsol, corrected for its size, and set against HSE06's band edges", "program": "VASP 6.6.1, with our DFT code for the band edges and the permittivity, and pydefect 0.10.1 for the correction", "known_error": "This sort of defect wasn't checked systematically, but donors' levels deeper than 0.1 eV were 0.4 eV from measured ones on average, and anion vacancies' 0.6 eV; formation energies were 0.5 eV off for Schottky and Frenkel pairs, nearly all in halides, and a like calculation of neutral oxygen vacancies was 0.8 eV off."}, "notes": ["Charges from +2 to −4 were calculated, in a supercell of 48 atoms whose images lie 9.8 Å apart. There, at one mean-value k-point, away from Γ, VASP relaxed 48 defect structures with PBEsol, and then, with r²SCAN, the best at each charge that the defect held. A relaxation stops, often at its first step in the second functional, once it is predicted to gain under 4 meV more in the first or 8 meV in the second, and that gain is counted. One that runs out of steps may have up to 50 meV left. The size correction (after Kumagai and Oba) uses a static permittivity of 11.0 to 11.3 by axis.", "At a charge of −2 or above, the vacancy's holes can bond the anions around it in many ways. So further starting structures brought those anions together, or moved one towards the empty site. The most promising new structures, if any, were also relaxed in r²SCAN, and count where it finds them clearly lower. A still lower one isn't ruled out."], "caution": "Some of these results are doubtful; see the notes after them.", "values": {"host_band_gap_eV": 1.48, "stable_charges": [1, 0], "further_charges_may_be_stable": true, "transition_levels": [{"charges": "+1/0", "above_valence_band_eV": 0.24, "below_conduction_band_eV": 1.24}], "formation_energy_with_fermi_level_at_valence_band_top_eV": {"+2": 2.27, "+1": 1.66, "0": 1.9, "-2": 5.52, "-3": 7.19}, "formation_energy_with_fermi_level_in_mid_gap_eV": 1.9, "growth_for_these_energies": {"favours_the_defect": "most", "chemical_potentials_from_elements_at_0_K_eV": {"Ge": -0.16}, "in_equilibrium_with": ["solid BeGeP₂ from the Materials Project", "solid BeP₂ from the Materials Project"]}, "opposite_growth": {"chemical_potentials_from_elements_at_0_K_eV": {"Ge": 0.0}, "in_equilibrium_with": ["elemental Ge"], "adds_to_formation_energy_eV": 0.16}, "unpaired_electrons": {"+1": 1, "0": 0}, "capture_of_a_carrier": {"charge_before": 1, "captures": "electron", "zero_phonon_line_eV": 1.24, "relaxation_energy_eV": 0.4, "mean_phonon_energy_meV": 28, "huang_rhys_factor": 14.5, "classical_barrier_to_nonradiative_capture_eV": 0.44, "emission_peak_if_radiative_eV": 0.84, "emission_width_at_300_K_eV": 0.36}}, "structure": {"cell": {"a": 11.739, "b": 5.235, "c": 5.241, "beta": 116.47}, "sites": [["Be", "4c", 0.1283, 0, 0.87], ["Ge", "4c", 0.1265, 0.513, 0.3815], ["As", "2a", 0, 0.2265, 0], ["P", "2b", 0, 0.7838, 0.5], ["P", "4c", 0.2499, 0.2571, 0.7739]], "relaxed_in": "r²SCAN", "starting_structure": "a calculated one from the Open Quantum Materials Database"}, "ground_state": {"method": "r²SCAN", "program": "our DFT code", "energy_above_hull_meV_per_atom": 4, "magnetic_order": "none"}, "notes_on_the_results": {"notes": ["Aligned by the mean electrostatic potential, HSE06's valence-band top lies 0.26 eV below r²SCAN's, and its conduction-band bottom 0.17 eV above r²SCAN's, whose gap is 1.04 eV with the supercell's settings. Unless it is said below, a deep level stays put while those edges move, so its depth changes by that edge's shift.", "No negative state was found to be stable in the gap (though the crossing (0/−2) lies only 0.33 eV inside the conduction band).", "At a charge of 0, one As atom nearby moves 2.2 Å, into the empty site, and then has 3 P at 2.38 Å. At a charge of +1, with one unpaired electron and 45% of the atoms' spin on one Ge, one As atom nearby moves 2.2 Å, into the empty site, and then has 3 P at 2.38 Å.", "At a charge of +2 it or the atoms near it can rearrange, but the best such structure that was found misses being stable by 0.61 eV where it comes nearest: one P atom nearby moves 2.2 Å, into the empty site, and then has 2 P at 2.22 to 2.26 Å and 1 As at 2.34 Å.", "These energies put the crystal 4 meV per atom above its competing phases of other formulas, which is within the functional's error, so it is taken as level with them, which narrows the chemical potentials' range or fixes them.", "At a charge of +1 the defect can capture an electron from the conduction-band bottom, which frees 1.24 eV. The atoms then move, by 3.2 amu^½ Å in mass-weighted distance, and give 0.40 eV to phonons, so the emission peaks at 0.84 eV. By the forces that set off that motion, the phonons' mean energy is 28 meV, and so the Huang–Rhys factor is 14. That makes the band 0.25 eV wide at half its height in the cold, and 0.36 eV at 300 K. The two states' parabolas cross 0.44 eV up, which is the classical barrier to capture without light. Any error in HSE06's gap passes into these energies. Stiff modes rule the phonons' mean energy, so the Huang–Rhys factor is a lower bound. In our tests in GaN, this method's emission peaks were 0.15 to 0.9 eV too low.", "With the Fermi level at the conduction-band bottom, Be on Ge's site and a distant vacancy of Be together cost 1.2 eV less, so there this vacancy may turn into such a pair.", "With the Fermi level at the valence-band top, the formation energy is 4.54 eV at a charge of −1 and 9.12 eV at −4. By these runs those charges are never stable, and in a larger cell the defect may not keep them.", "The size correction reaches 2.3 eV, so the energy at a charge of −3 is less sure. The level (+1/0) lies inside r²SCAN's own valence band, and would leave the gap if it moved with that edge to HSE06's. At a charge of 0 and +1 it has in effect become As on Ge's site beside a vacancy of As. No barrier to that change was calculated, so a plain vacancy may persist, with other levels. Only the nearest neighbours are listed, so longer bonds may be left out.", "The remaining notes are on the crystal's structure and ground state.", "At its size, the gap in r²SCAN is typically 20 to 40% too narrow, by our tests, and can be under half the real one."]}, "run_times": {"this_property": ["Our DFT code, r²SCAN single point, 2 runs (8 atoms): 6 s (72 k-points) and 11 s (245 k-points) on 4 vCPUs (AMD EPYC).", "Our DFT code, HSE06 single point with band energies (8 atoms, 5×5×5 k-mesh, bands at 3 k-points): 60 s on 16 vCPUs (AMD EPYC).", "Our DFT code, r²SCAN single point with band energies (8 atoms, 128 k-points, bands at 4 k-points): 6 s on 4 vCPUs (AMD EPYC 9R45).", "Our DFT code, r²SCAN DFPT Γ-point phonons, permittivity and Born charges with their ground state (8 atoms, 147 k-points, 9×9×9 k-mesh for the density and further k-points of its own for the field's response): 51 s on 16 vCPUs (AMD EPYC).", "pydefect, finite-size charge corrections, 45 runs: 2 to 4 s each on 4 vCPUs, summing to 2.0 min.", "Its runs, timed or not, include those on the perfect crystal, and any on an element, but not those behind its hull of competing phases."]}}